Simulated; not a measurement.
{"formula": "La4NiSi3", "space_group": "Pmm2", "property": "magnetic moments under pressure", "method": {"name": "r²SCAN, from cells of slightly less and more volume with the shape and atoms relaxed, at 0 K", "program": "dft", "known_error": "In our tests of r²SCAN on three strongly magnetic metals, the net moment's fall with pressure was within 12% of the measured one in two of them, but three times too small in YFe₂, and in 29 crystals whose d ln m/d ln V was 1 or more, another meta-GGA found no magnetic order in half, and typically differed by a factor of two in the rest."}, "caution": "Some of these results are doubtful; see the notes after them.", "structure": {"cell": {"a": 4.075, "b": 4.456, "c": 11.192}, "sites": [["La", "1a", 0, 0, 0], ["La", "1b", 0, 0.5, 0.4891], ["La", "1c", 0.5, 0, 0.7093], ["La", "1d", 0.5, 0.5, 0.2162], ["Ni", "1a", 0, 0, 0.3053], ["Si", "1b", 0, 0.5, 0.7884], ["Si", "1c", 0.5, 0, 0.4102], ["Si", "1d", 0.5, 0.5, 0.9197]], "relaxed_in": "r²SCAN", "starting_structure": "a calculated one from the Alexandria database"}, "values": {"log_moment_slope_with_log_volume": null, "hydrostatic_bulk_modulus_GPa": 53.4}, "ground_state": {"method": "r²SCAN", "program": "dft", "energy_above_hull_meV_per_atom": 79, "magnetic_order": "ferromagnetic", "kind_of_order_is_decided_in_this_method": false}, "notes_on_the_results": {"notes": ["With 2% less and more volume (steps of 0.02 in ln V), and the shape and atoms relaxed, in the same magnetic order, the pressure changes by +1.14 and −0.99 GPa, which is a bulk modulus of 53.4 GPa. Each 1% of volume changes a by 0.28%, b by 0.17% and c by 0.56%.", "The integral of the spin density's size, which is 0.18 μB per atom, changes by −6.58% when squeezed and by +14.08% when stretched. Those make no single slope, as where the spin state changes. The squeezed side alone gives a d ln m/d ln V of 3.29 and the stretched side 7.04, and neither counts as a result.", "The remaining notes are on the crystal's structure and ground state.", "The magnetic order is undecided, since a rougher run with opposed spins, which are slight within the atomic spheres, ended near or below parallel spins and wasn't followed up. DFT often gives a metal weak moments that the real one lacks, so this one's may not be real."]}, "run_times": {"this_property": ["r²SCAN relaxation in a fixed cell, 6 runs (8 atoms, 432 k-points, spin-polarised): from 2.3 min (3 steps) to 4.5 min (4 steps) on 16 vCPUs (Intel Xeon), summing to 18 min."]}}